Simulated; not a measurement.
{"formula": "KBaB5O9", "space_group": "P2_1/c", "property": "relaxed structure and ground state", "method": {"name": "BLYP", "program": "dft", "in_general": "The crystal is relaxed with density functional theory in a plane-wave PAW code, using BLYP, a GGA functional, with spin. DFT starts from a learned potential's guess (PET-MAD or PET-OMat) where that lies near the starting structure, and from the starting structure too where the guess goes far. A few collinear magnetic orders are tried wherever a moment survives, and the relaxation keeps the starting symmetry unless such an order lowers it. All this is at 0 K, for perfectly ordered crystals, without zero-point energy, spin–orbit coupling, a Hubbard U or long-range dispersion forces."}, "values": {"volume_Å3_per_atom": 13.43, "density_g_per_cm3": 2.89, "formation_energy_eV_per_atom": -2.671, "band_gap_eV": 4.88, "least_direct_gap_eV": 4.91, "magnetic_order": "none"}, "structure": {"cell": {"a": 6.804, "b": 14.853, "c": 8.784, "beta": 104.45}, "sites": [["K", "4e", 0.0305, 0.0845, 0.3284], ["Ba", "4e", 0.4136, 0.7332, 0.4575], ["B", "4e", 0.0425, 0.1587, 0.8493], ["B", "4e", 0.0824, 0.2398, 0.6053], ["B", "4e", 0.2978, 0.5652, 0.7273], ["B", "4e", 0.3292, 0.1153, 0.7267], ["B", "4e", 0.4266, 0.5472, 0.19], ["O", "4e", 0.0047, 0.194, -0.0019], ["O", "4e", 0.0173, 0.7306, 0.7761], ["O", "4e", 0.0947, 0.5796, 0.6982], ["O", "4e", 0.2424, 0.184, 0.5966], ["O", "4e", 0.2549, 0.1345, 0.8648], ["O", "4e", 0.2866, 0.024, 0.6629], ["O", "4e", 0.3731, 0.6343, 0.1734], ["O", "4e", 0.3648, 0.0228, 0.2602], ["O", "4e", 0.4407, 0.633, 0.7303]], "relaxed_in": "BLYP", "starting_structure": "a measured one from the Crystallography Open Database", "before_relaxation": {"space_group": "P2_1/c", "cell": {"a": 6.668, "b": 14.511, "c": 8.419, "beta": 105.09}, "sites": [["K", "4e", 0.0321, 0.0855, 0.3367], ["Ba", "4e", 0.4094, 0.7298, 0.4426], ["B", "4e", 0.044, 0.1542, 0.8642], ["B", "4e", 0.084, 0.2439, 0.6209], ["B", "4e", 0.295, 0.5611, 0.7278], ["B", "4e", 0.335, 0.1143, 0.7321], ["B", "4e", 0.42, 0.5474, 0.1748], ["O", "4e", 0.0111, 0.1848, 0.0195], ["O", "4e", 0.0153, 0.7304, 0.7581], ["O", "4e", 0.0897, 0.5746, 0.6933], ["O", "4e", 0.2464, 0.1877, 0.6057], ["O", "4e", 0.2609, 0.1304, 0.878], ["O", "4e", 0.2828, 0.0259, 0.6571], ["O", "4e", 0.362, 0.6354, 0.1487], ["O", "4e", 0.3672, 0.0254, 0.271], ["O", "4e", 0.4356, 0.6317, 0.7207]]}}, "measured": ["Measured at an unlisted temperature: a = 6.668 Å, b = 14.511 Å, c = 8.419 Å and β = 105.09° (Mutailipu et al., Inorganic Chemistry, 2016; COD 4348978). The relaxed volume is 9.3% larger. In the measured cell, the relaxed fractional coordinates put every atom within 0.22 Å of its measured place."], "notes_on_the_results": {"notes": ["Relaxed KBaB₅O₉: space group P2_1/c, 64 atoms in the primitive cell, 13.43 Å³ per atom, 2.89 g/cm³", "Neighbours: K has 8 O at 2.66 to 3.29 Å [1 more O at 3.63 Å]. Ba has 8 O at 2.79 to 3.02 Å [distorted BaO₈ hexagonal bipyramid]. B1 and B4 have 4 O at 1.45 to 1.54 Å. B2, B3 and B5 have 3 O at 1.34 to 1.42 Å. O1 has 2 B at 1.37 and 1.49 Å (137° apart), 1 Ba at 3.02 Å and 1 K at 3.29 Å. O2 and O4 have 2 B at 1.38 to 1.54 Å (121 to 122° apart), 1 Ba at 2.79 to 2.82 Å and 1 K at 2.85 to 2.89 Å. O3 and O8 have 2 B at 1.36 to 1.49 Å (124 to 135° apart) and 1 K at 2.66 to 2.77 Å. O5 has 2 B at 1.45 and 1.46 Å (121° apart) and 1 Ba at 2.81 Å. O6 has 2 B at 1.40 and 1.47 Å (125° apart) and 2 K at 2.71 and 3.15 Å. O7 has 1 B at 1.34 Å, 2 Ba at 2.79 and 2.85 Å and 1 K at 2.84 Å. O9 has 2 B at 1.40 and 1.54 Å (123° apart) and 2 Ba at 2.79 and 2.86 Å. The shortest K–B distance is 3.12 Å and Ba–B 3.30 Å.", "Formation energy: −2.671 eV per atom, from bcc K (space group Im-3m), bcc Ba (space group Im-3m), α-rhombohedral B (space group R-3m) and O₂ molecules.", "Magnetism: no moments survive from a start with parallel spins.", "Band gap (BLYP): 4.88 eV, indirect, from a point near k = (0.3, 0, 0.23) to Γ. The least direct gap is 4.91 eV, at Γ. Here k is in the reciprocal axes of the conventional cell."]}, "run_times": {"this_calculation": ["The learned potential PET-MAD, first guess at the structure, which DFT may not use (64 atoms): 30 s on 4 vCPUs (AMD EPYC).", "BLYP single point, 2 runs (64 atoms): 38 s (12 k-points, spin-polarised) and 78 s (48 k-points) on 16 vCPUs (Intel Xeon).", "BLYP relaxation (64 atoms, 12 k-points, 8 steps): 18 s on 16 vCPUs (AMD EPYC).", "BLYP single point with band energies, 2 runs (64 atoms, 12 k-points): 22 s (bands at 25 k-points) and 49 s (bands at 47 k-points) on 16 vCPUs.", "Together these used 57 vCPU-minutes."]}}